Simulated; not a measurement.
{"formula": "Ni9Sb2As", "space_group": "P4/mmm", "property": "Bader charges", "method": {"name": "r²SCAN, with Bader's analysis of the density", "program": "our DFT code", "known_error": "In our tests on over 100 crystals, our DFT code's and VASP's mean charges of an element differed by 0.01 e in the median, and by about 0.3 e at most, in perchlorates, where our DFT code's match a calculation with all the electrons."}, "notes": ["Sites are numbered by element in the order of the structure's list, and are given only where an element's atoms differ by 0.05 e or more.", "A Bader charge is not an oxidation state: in a salt it's usually smaller, and in an alloy it also counts how the atoms share the space.", "Our own script averages the atoms' charges, and gives any maximum of the density on a bond between two like atoms of a non-metal or metalloid to those atoms.", "Electrons between the atoms, as in an electride, count as an atom's unless the density has a maximum there.", "The values leave out spin–orbit coupling."], "caution": "The crystal's structure or ground state is in some doubt; see the notes after the results.", "structure": {"cell": {"a": 3.657, "c": 10.888}, "sites": [["Ni", "1a", 0, 0, 0], ["Ni", "2e", 0, 0.5, 0.5], ["Ni", "2g", 0, 0, 0.3273], ["Ni", "4i", 0, 0.5, 0.1564], ["Sb", "2h", 0.5, 0.5, 0.3292], ["As", "1c", 0.5, 0.5, 0]], "relaxed_in": "r²SCAN", "starting_structure": "a calculated one from the Alexandria database"}, "values": {"mean_charges_e": {"Ni": -0.05, "Sb": 0.31, "As": -0.2}, "charges_of_unlike_sites_e": {"Ni1": 0.05, "Ni2": -0.1, "Ni3": -0.11, "Ni4": -0.02}, "mean_basin_volumes_Å3": {"Ni": 11.0, "Sb": 16.1, "As": 14.3}}, "ground_state": {"method": "r²SCAN", "program": "our DFT code", "energy_above_hull_meV_per_atom": 59, "magnetic_order": "ferromagnetic", "kind_of_order_is_decided_in_this_method": false}, "notes_on_the_results": {"notes": ["The remaining notes are on the crystal's structure and ground state.", "The magnetic order is undecided, since the lowest states are too close to rank with confidence. DFT often gives a metal weak moments that the real one lacks, so this one's may not be real."]}, "run_times": {"this_property": ["Our DFT code, r²SCAN single point with Bader charges (12 atoms, 588 k-points, spin-polarised): 45 s on 16 vCPUs (AMD EPYC)."]}}